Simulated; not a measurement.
{"formula": "GaAs", "space_group": "F-43m", "property": "point defect", "of": {"defect": "Au on Ga's site"}, "method": {"name": "DD-RSH-CAM supercell at one k-point, with the atoms relaxed from where r²SCAN left them after a search in PBEsol, and corrected for its size, with r²SCAN's changes of energy in a larger supercell of 128 atoms", "program": "VASP 6.6.1, with our DFT code for the band gap and the permittivities, our DFT code for the step to the valence-band top, and pydefect 0.10.1 for the correction", "known_error": "Only four levels of V to Ni in semiconductors were checked, which were 0.5 eV from measured ones on average and up to 1.2; those tests had no larger supercell, no relaxation in the hybrid and no 4d or 5d guest. This method failed a later check on impurities of many sorts, though it would have passed without the cases in Ge. It missed 6 of 24 measured levels, and we allowed at most a fifth. With each missed one put at a band edge, it was off by 19% of the gap on average, and a guess of mid-gap by 28%. That leaves out 82 more, which it hadn't settled or hadn't been run for. Of the 17 in hosts other than Ge it missed 3, and was off by 14%, against that guess's 25%. Any check of this hybrid's levels against measurement, here or in the notes, used r²SCAN's step from the supercell's highest filled level to the valence-band top. None was repeated with the hybrid's own step, which is used here. That step is calculated in our DFT code, and is taken to be the same in VASP."}, "notes": ["Where Au has a partly filled d or f shell, its levels are less sure, since its starting structures and spins come from semilocal functionals, and a hybrid too can misplace such a shell.", "Each charge's spin was chosen at a k-point that splits degenerate levels, and in PBEsol unless another came close there, so a higher one may be the true one. An electron that might trap itself beside it wasn't sought. Only the nearest neighbours are listed, so longer bonds may be left out.", "Spin–orbit coupling is left out, though it is strong in the 5d shell of Au, so any level or spin that involves that shell is less sure."], "caution": "Some of these results are doubtful; see the notes after them.", "structure": {"cell": {"a": 5.666}, "sites": [["Ga", "4a", 0, 0, 0], ["As", "4c", 0.25, 0.25, 0.25]], "relaxed_in": "r²SCAN", "starting_structure": "a measured one from the Crystallography Open Database"}, "values": {"host_band_gap_eV": 1.53, "stable_charges": [0, -1, -2], "further_charges_may_be_stable": true, "transition_levels": [{"charges": "0/-1", "above_valence_band_eV": 0.49, "below_conduction_band_eV": 1.04}, {"charges": "-1/-2", "above_valence_band_eV": 0.92, "below_conduction_band_eV": 0.61}], "capture_of_a_carrier": {"charge_before": -2, "captures": "hole", "zero_phonon_line_eV": 0.92, "relaxation_energy_eV": 0.14, "mean_phonon_energy_meV": 25, "huang_rhys_factor": null, "classical_barrier_to_nonradiative_capture_eV": null, "emission_peak_if_radiative_eV": 0.78, "emission_width_at_300_K_eV": 0.21}}, "measured": ["Measured on GaAs (F-43m): defect level above the valence band 0.4 eV (for Au, acceptor, Hall effect).", "Measured on GaAs (F-43m): defect level above the valence band 0.05 eV (for Au, acceptor, Hall effect).", "Measured on GaAs (F-43m): defect level above the valence band 0.397 eV (for Au, acceptor, substitutional, DLTS)."], "ground_state": {"method": "r²SCAN", "program": "our DFT code", "energy_above_hull_meV_per_atom": 0, "magnetic_order": "none"}, "notes_on_the_results": {"notes": ["Charges from +2 to −2 were calculated, in a supercell of 54 atoms whose images lie 12.0 Å apart. There, at one mean-value k-point, away from Γ, VASP relaxed 15 defect structures with PBEsol, and then, with r²SCAN, the best at each charge that the defect held. A relaxation stops, often at its first step in the second functional, once it is predicted to gain under 4 meV more in the first or 8 meV in the second, and that gain is counted. One that runs out of steps may have up to 50 meV left. The size correction (after Kumagai and Oba) uses a static permittivity of 13.6.", "VASP then relaxed the perfect cell and five of the defect's structures in DD-RSH-CAM, on the same lattice. The perfect cell's atoms hardly moved. The valence-band top is the perfect cell's highest level, moved by DD-RSH-CAM's own step from its k-point to the true top, and the gap of 1.5 eV is DD-RSH-CAM's by our DFT code. The step from the perfect cell's highest filled level to the valence-band top is 0.19 eV, by two DD-RSH-CAM runs in our DFT code on r²SCAN's structures: the perfect supercell at its one k-point, and the crystal's own cell on a k-mesh. Having only one k-point shifts that level, usually downwards through the exact exchange, and counting the step from it cancels that error. DD-RSH-CAM's share of exact exchange falls from 100% at short range to 9% at long range, which is the inverse of the crystal's electronic permittivity, and is half way between at 0.4 Å.", "A carrier is widely spread in the hybrid. In so small a cell its exchange with itself and the size correction then make its level too deep, so that isn't settled.", "A charge of +1 isn't counted, since its last carriers are probably the band's own, which only so small a cell holds near the defect.", "With r²SCAN, VASP also relaxed the states that are stable or nearly so in a larger supercell, of 128 atoms whose images lie 16.0 Å apart, and corrected them likewise. That changed their energies by +0.07 eV at +1, +0.03 eV at 0, +0.08 eV at −1 and −0.06 eV at −2. DD-RSH-CAM wasn't run in that cell, and its energies at those charges are given the same changes. A still larger cell might move a level by up to as much again, either way.", "As the Fermi level rises through the gap, the defect's charge seems to go from +1 to 0, then −1, then −2. (+1/0) isn't settled, and came out 0.10 eV above the valence-band top and 1.43 eV below the conduction-band bottom. (0/−1) lies 0.49 eV above the valence-band top and 1.04 eV below the conduction-band bottom. (−1/−2) lies 0.92 eV above the valence-band top and 0.61 eV below the conduction-band bottom.", "Counting from the valence-band top, the study from r²SCAN's energies, in HSE06's gap of 1.4 eV, has (0/−1) at 0.45 eV; (−1/−2) at 0.92 eV. That puts (0/−1) 0.90 eV and (−1/−2) 0.43 eV below HSE06's conduction-band bottom.", "At a charge of 0, with two unpaired electrons and 54% of the atoms' spin on one Au and two As, it has 4 As at 2.47 to 2.56 Å, where Ga had 4 As at 2.45 Å. At a charge of −1, with one unpaired electron and 72% of the atoms' spin on one Au and three As, it has 4 As at 2.46 to 2.51 Å, where Ga had 4 As at 2.45 Å. At a charge of +1, with one unpaired electron and 67% of the atoms' spin on one Au and four As, it has 4 As at 2.47 to 2.55 Å, where Ga had 4 As at 2.45 Å. At a charge of −2, it has 4 As at 2.46 to 2.49 Å, where Ga had 4 As at 2.45 Å.", "The defect's own relaxation in DD-RSH-CAM gained 0.01 eV at +2, 0.00 eV at +1, 0.00 eV at 0, 0.00 eV at −1 and 0.00 eV at −2. At a charge of +1 a carrier has a wide orbital, which in so small a cell gains up to 0.15 eV too much by exchange with itself, so it may be bound that much less.", "At a charge of −2 the defect can capture a hole from the valence-band top, which frees 0.92 eV. The atoms then move, by 1.9 amu^½ Å in mass-weighted distance, and give 0.14 eV to phonons, so the emission peaks at 0.78 eV. By the forces that set off that motion, the phonons' mean energy is 25 meV. That makes the band 0.14 eV wide at half its height in the cold, and 0.21 eV at 300 K. The classical barrier to capture and the Huang–Rhys factor are too sensitive to the small forces that were left on the initial structure to be given. Any error in DD-RSH-CAM's gap passes into these energies. Stiff modes rule the phonons' mean energy, so a Huang–Rhys factor made from it would be a lower bound. This isn't the light of a transition within Au's own d or f shells, which wasn't calculated. This hybrid's light wasn't checked against measurement.", "In r²SCAN another spin lay about as low at a charge of 0. The hybrid may not have been run with that spin, so such a charge may be more stable than it seems here.", "The remaining notes are on the crystal's structure and ground state.", "At its size, the gap in r²SCAN is typically 20 to 40% too narrow, by our tests, and can be under half the real one."]}, "run_times": {"this_property": ["Our DFT code, r²SCAN DFPT permittivity and Born charges with their ground state (2 atoms, 8×8×8 k-mesh, further k-points of its own for the field's response): 8 s on 4 vCPUs (Intel Xeon).", "Our DFT code, RPA@r²SCAN dielectric matrix at one q-point with its ground state (2 atoms, 2×2×2 k-mesh, 408 empty bands, 150 eV screening cutoff): 3 s on 4 vCPUs (Intel Xeon).", "Our DFT code, DD-RSH-CAM single point (2 atoms, 7×7×7 k-mesh): 7 s on 16 vCPUs (Intel Xeon).", "Our DFT code, DD-RSH-CAM's screened stand-in single point with band energies (2 atoms, 7×7×7 k-mesh, bands at 1 k-point): 9 s on 16 vCPUs (Intel Xeon).", "Our DFT code, r²SCAN single point (2 atoms, 6×6×6 k-mesh): 3 s on 4 vCPUs (AMD EPYC).", "Our DFT code, HSE06 single point with band energies (2 atoms, 7×7×7 k-mesh, bands at 1 k-point): 8 s on 16 vCPUs (AMD EPYC).", "Our DFT code, r²SCAN single point with band energies (2 atoms, 7×7×7 k-mesh, bands at 4 k-points): 4 s on 4 vCPUs (AMD EPYC).", "Our DFT code, r²SCAN DFPT Γ-point phonons, permittivity and Born charges with their ground state (2 atoms, 8×8×8 k-mesh, further k-points of its own for the field's response): 16 s on 4 vCPUs (Intel Xeon).", "pydefect, finite-size charge corrections, 24 runs: 2 to 4 s each on 4 vCPUs, summing to 55 s.", "Our DFT code, DD-RSH-CAM single point of the perfect supercell for the step to the valence-band top (54 atoms, 1 k-point): 18 s on 16 vCPUs (Intel Xeon).", "Our DFT code, DD-RSH-CAM single point with band edges for the step to the valence-band top (2 atoms, 576 k-points): 10 s on 16 vCPUs (Intel Xeon).", "Its runs, timed or not, include those on the perfect crystal, and the semilocal search for the defect's structures."]}}